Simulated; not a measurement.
{"formula": "KNaReH9", "space_group": "Pnma", "property": "effective masses", "method": {"name": "r²SCAN without spin–orbit coupling or phonons, as the bare bands' conductivity masses, averaged over each edge's carriers at 300 K", "program": "The DFT code and BoltzTraP2 26.3.1"}, "notes": ["A carrier's mass is the harmonic mean over directions.", "The distance to the next band is the least at one k-point, among the states within 0.1 eV of the edge.", "Spin–orbit coupling on its heavy atoms can change the masses markedly.", "Spin–orbit coupling splits a degenerate valence top, and can make the holes' density-of-states mass lighter.", "Coordinates of k are in the reciprocal axes of the conventional cell.", "The remaining notes are on the crystal's structure and ground state.", "The gap in r²SCAN is typically 20 to 30% too narrow, by our tests.", "With spin–orbit coupling a gap in r²SCAN is usually too narrow, so it needn't be nearer the real one than the gap without."], "caution": "Some of these results are doubtful; see the notes after them.", "values": {"electron_mass_mₑ": 3.1, "electron_masses_by_direction_mₑ": {"along b": 1.6, "along c": 5.2, "along a": 6.0}, "electron_density_of_states_mass_mₑ": 6.1, "effective_density_of_conduction_states_at_300_K_per_cm3": 3.8e+20, "conduction_bottom_at": "near k = (0, 0, 0.43)", "distance_to_the_next_conduction_band_eV": 0.0, "hole_mass_mₑ": 13, "hole_masses_by_direction_mₑ": {"along b": 8.9, "along c": 16, "along a": 17}, "hole_density_of_states_mass_mₑ": 26, "effective_density_of_valence_states_at_300_K_per_cm3": 3.3e+21, "valence_top_at": "zone-boundary point k = (0, 0.5, 0)", "distance_to_the_next_valence_band_eV": 0.0}, "structure": {"cell": {"a": 9.122, "b": 5.386, "c": 10.078}, "sites": [["K", "4c", 0.0313, 0.25, 0.1734], ["Na", "4c", 0.1337, 0.25, 0.5748], ["Re", "4c", 0.2698, 0.25, 0.8826], ["H", "4c", 0.088, 0.25, 0.8667], ["H", "4c", 0.3383, 0.25, 0.0372], ["H", "4c", 0.3752, 0.25, 0.7484], ["H", "8d", 0.0973, 0.5299, 0.394], ["H", "8d", 0.1909, 0.0212, 0.9737], ["H", "8d", 0.2172, 0.0283, 0.7732]], "relaxed_in": "r²SCAN", "starting_structure": "a calculated one from the Materials Project"}, "ground_state": {"method": "r²SCAN", "program": "dft", "energy_above_hull_meV_per_atom": 0, "magnetic_order": "none"}, "notes_on_the_results": {"notes": ["Two bands meet at the valence top.", "HSE06 puts the conduction bottom at zone-boundary point k = (0, 0, 0.5), so the electrons' masses may differ from these.", "HSE06 puts the valence top near k = (0, 0.2, 0), so the holes' masses may differ from these.", "With spin–orbit coupling the valence top is at Γ, so the holes' masses may differ from these."], "on_the_method": {"known_error": "We have no test on bands as narrow as its electrons' and holes', whose masses depend strongly on the functional, and whose real carriers often hop as small polarons."}}, "run_times": {"this_property": ["r²SCAN single point with band energies, 6 runs (48 atoms, 24 k-points): from 8 s (bands at 22 k-points) to 34 s (bands at 320 k-points) on 16 vCPUs (AMD EPYC), summing to 2.2 min.", "r²SCAN single point with band energies (48 atoms, 24 k-points, bands at 2 k-points): 12 s on 4 vCPUs (AMD EPYC).", "BoltzTraP2, band interpolation and Boltzmann transport (48 atoms, 16 bands, 435 irreducible k-points): 16 s on 4 vCPUs (Intel Xeon).", "Together these used 37 vCPU-minutes."]}}